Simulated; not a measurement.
{"formula": "SnMoO2", "space_group": "C2/m", "property": "surface energy and work function", "of": {"face": "(1 1 0)", "termination": "half a plane of Sn, with O at 0.28 Å beneath it as cut"}, "method": {"name": "r²SCAN+rVV10 on a slab", "program": "dft"}, "notes": ["The cut leaves half of one plane on each side, and a face that ends in a whole plane can have very different values.", "The cut breaks 9.5 Mo–O (2.13 Å), 7.1 Sn–Sn (3.05 Å) and 4.8 Sn–O (2.30 Å) bonds per nm², for the two new faces together.", "In r²SCAN+U+rVV10 (U = 2.7 eV on Mo) the crystal is a metal. Here it's relaxed and cut without the U, which our slabs keep only for closed shells, or for magnets with a clear gap. The slab's d or f electrons may still have settled in other orbitals than the crystal's, which isn't checked directly.", "The slab is bare and stoichiometric. A learned potential (PET-OMat) chose its cut and starting positions, from which r²SCAN+rVV10 relaxed it.", "The values leave out spin–orbit coupling.", "The remaining notes are on the crystal's structure and ground state.", "A non-collinear magnetic order, of which none was calculated, may be lower.", "Without a U, r²SCAN+rVV10 can turn an insulating oxide or halide with moments into a metal.", "r²SCAN+rVV10 can give a metal moments that are too large, or that the real one lacks, and can choose the wrong order."], "caution": "Some of these results are doubtful; see the notes after them.", "structure": {"cell": {"a": 5.156, "b": 3.276, "c": 6.995, "beta": 102.17}, "sites": [["Sn", "2a", 0, 0, 0], ["Mo", "2d", 0, 0.5, 0.5], ["O", "4i", 0.1025, 0, 0.3363]], "relaxed_in": "r²SCAN+rVV10", "starting_structure": "a calculated one from the Alexandria database", "slab": {"atoms": 64, "thickness_A": 11.0, "surface_cell": {"a": 7.12, "b": 12.22, "gamma": 104.7}}}, "values": {"surface_energy_J_per_m2": null, "work_function_eV": null}, "ground_state": {"method": "r²SCAN+rVV10", "program": "dft", "energy_above_hull_meV_per_atom": 242, "magnetic_order": "antiferromagnetic"}, "notes_on_the_results": {"notes": ["The slab, or the cell that it's set against, may not have kept the crystal's state of spins and orbitals. More than 3.5 Å below the face, neighbouring atoms move 0.5 Å against each other as the slab relaxes, so it may no longer be a piece of this crystal. So its figures are unreliable, and none is given as a value.", "The remaining notes are on the crystal's structure and ground state.", "The crystal's relaxation began in space group P3m1 with 4 atoms in the primitive cell, and didn't keep that symmetry."], "on_the_method": {"known_error": "None applies, since it gives no value."}}, "run_times": {"this_property": ["The learned potential PET-OMat, first guess at the structure, which DFT may not use (8 atoms): 8 s on 4 vCPUs (Intel Xeon).", "The learned potential PET-OMat, screening and relaxations of candidate slabs, 3 runs (at most 96 atoms): from 64 s (1 face) to 4.4 min (14 faces) on 16 vCPUs (AMD EPYC), summing to 7.1 min.", "r²SCAN+rVV10 relaxation in a fixed cell (16 atoms, 77 k-points, spin-polarised, cell with vacuum, 19 steps): 8 s on one H100 GPU.", "r²SCAN+rVV10 relaxation in a fixed cell, 4 runs (spin-polarised, cell with vacuum): from 2.2 min (32 atoms, 44 k-points, 11 steps) to 15 min (64 atoms, 18 k-points, 29 steps) on 16 vCPUs, summing to 33 min.", "r²SCAN+rVV10 single point (16 atoms, 187 k-points, spin-polarised, cell with vacuum): 8.7 min on 4 vCPUs (AMD EPYC 7R43).", "r²SCAN+rVV10 single point (8 atoms, 1,870 k-points, spin-polarised): 4 s on one H100 GPU.", "r²SCAN+rVV10 single point, 8 runs (spin-polarised): from 36 s (8 atoms, 1,728 k-points) to 4.3 min (40 atoms, 72 k-points, cell with vacuum) on 16 vCPUs, summing to 15 min.", "Together these used 15 vCPU-hours and 12 s of an H100.", "These runs were for 5 cuts of its faces together."]}}